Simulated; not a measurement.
{"fragment": "CH3CH(CH3)O", "formula": "C3H7O", "face": "γ-TiAl(110)", "about": "Part of a network of reactions for the thermal atomic layer deposition of TiAl on itself. The slab was cut from the crystal at rev-vdW-DF2's lattice (a = 2.808, c = 4.064 Å), and is 8.4 Å thick, with its lowest 57% of atoms held and Al outermost. Its indices are those of the usual four-atom cell, whose a is √2 times that one. In rev-vdW-DF2 it had the lowest surface energy, by only 1 to 3%, of 8 endings of 5 low-index faces that aren't polar, each in its smallest cell, at chemical potentials midway between those of the film's equilibria with its two neighbouring solids. In rev-vdW-DF2's tests of this slab with Cl, CO and an adatom, a finer k-mesh than the energies' moved an energy of adsorption by up to 0.02 eV (1.3%), a wider cell (where the site was the same) by 0.02 eV (1.4%), and more held layers by 0.09 eV (6.0%), where the percentages are of those energies' mean size. The film is taken to be this form of the crystal, though it may grow in another, or be amorphous. The clean slab has no moment in rev-vdW-DF2, but r²SCAN+rVV10 has a magnetic state that is 5 meV an atom lower, which isn't used.", "method": "Plane-wave PAW DFT. rev-vdW-DF2 made the structures and vibrations, from starts that learned potentials proposed, and r²SCAN+rVV10, optB88-vdW and RPBE are single points on those structures. optB88-vdW is close kin to rev-vdW-DF2, so their agreement shows little, and RPBE has no dispersion, so it binds large fragments too weakly. A star marks what is adsorbed. Each fragment is alone in its cell on a clean face, where a film that grows is crowded and rough. Energies are electronic, with no zero-point energy unless they say so. The slab is Al48Ti36, with its lowest 48 atoms held, in a cell of 1.37 nm² by 25 Å, with a dipole correction. Its k-mesh is 2×2 shifted for structures and 3×3 for energies, which are extrapolated from a Gaussian smearing of 0.2 eV. Each energy had a search for lower electronic states. rev-vdW-DF2's also tested for a magnet, and the other methods have spin only where it found one. Free molecules and solids were relaxed in rev-vdW-DF2 too, in cells and meshes of their own, and each method has one cutoff for them and the slab. Atoms count as bonded within 1.22 times the sum of their covalent radii plus 0.1 Å, and hollows of different stacking aren't told apart. Wavenumbers are with the slab held still, so by the reduced mass the stretch of a bond to one of its atoms is too low, by up to about half where that atom is much the lighter.", "search": "The learned potential PET-MAD relaxed 112 starts, which were made by docking it at random sites. It then tried 64 changes to the lowest. Another learned potential relaxed 144 more starts. DFT relaxed 5 of the proposed structures.", "known_errors": ["Against 9 binding energies of H, O and small molecules on Ru, Rh and Ir, derived from measurements, the mean absolute error was 0.33 eV (29% of the mean size) in rev-vdW-DF2, 0.49 (43%) in r²SCAN+rVV10, 0.33 (29%) in optB88-vdW and 0.29 (25%) in RPBE. In rev-vdW-DF2, all of them were too strong. RPBE's error is mostly that of NH₃ and two alkanes, which it binds too weakly or not at all. In rev-vdW-DF2, 7 differences between them of over 0.2 eV (0.61 on average) were 25% off, and 100% had the right sign. So rev-vdW-DF2 missed our pass mark (0.2 eV and 25%, with differences under 50% off and 85% right in sign). Trends between faces are barely tested. No measured case had a halogen, a precursor or a large ligand, or was on Mo or a compound.", "A random 75 early fragments were searched again, about three times as hard and from another seed. In rev-vdW-DF2 that found a state over 0.1 eV lower (3% of a mean formation energy) in 6 of them, by at most 0.8 eV. The larger ones among them had had about 50 to 65 starts on PET-MAD, where later ones have 112."], "first_starts_that_became_something_else_on_PET-MAD": {"CH3C(CH3)O* + H*": 2}, "formation_energy_eV": {"reaction": "3 CH4(g) + H2O(g) → CH3CH(CH3)O* + 3.5 H2(g)", "rev-vdW-DF2": 0.62, "r²SCAN+rVV10": 0.83, "optB88-vdW": 0.47, "RPBE": 1.84, "range": "1.37 eV, 146% of their mean size (0.36 eV without RPBE)", "signs": "agree"}, "in_rev-vdW-DF2": {"bonded": "O to 2 Al", "bonds_to_the_slab_Å": {"O11–Al(s)": [1.9, 1.9]}, "own_bonds_Å": {"C1–C5": 1.52, "C5–C7": 1.52, "C5–O11": 1.47}, "bader_charge_e": -0.98, "bader_charges_e": {"C1": 0.02, "C5": 0.43, "C7": 0.02, "O11": -1.46}, "work_function_eV": {"clean": 4.29, "with_it": 3.81}, "largest_move_of_a_slab_atom_Å": 0.1, "wavenumbers_cm-1": "16 36 81 153 197 229 239 274 390 494 524 785 895 905 921 1076 1134 1151 1301 1326 1353 1368 1426 1429 1440 1449 2883 2929 2932 2996 2997 3011 3018", "poses_and_their_eV_above_it_on_the_structures_mesh": [["O to 2 Al", 0.0], ["O to 1 Al and 2 Ti", 0.28]], "structure_Å": "C1 0.00 0.00 3.29; H2 -1.07 -0.01 3.53; H3 0.57 -0.03 4.23; H4 0.25 -0.91 2.71; C5 0.36 1.25 2.51; H6 1.42 1.22 2.22; C7 0.06 2.53 3.27; H8 0.35 3.42 2.68; H9 0.64 2.55 4.20; H10 -1.01 2.60 3.51; O11 -0.41 1.26 1.25; Al(s) -0.59 -0.19 0.04; Al(s) -0.59 2.71 0.04"}, "run_times": ["a search for a fragment's poses with the learned potential PET-MAD (95 atoms): 981 s on 16 vCPUs (Intel Xeon).", "relaxations with a learned potential, and not DFT (95 atoms): 20 s on one shared H100.", "rev-vdW-DF2 relaxation of a slab, 6 runs (84 to 95 atoms): 24 to 273 s each on 16 vCPUs (AMD EPYC, Intel Xeon).", "rev-vdW-DF2 single point on a slab, with a search for lower electronic states, 3 runs (84 to 95 atoms): 22 to 323 s each on 16 vCPUs (AMD EPYC).", "r²SCAN+rVV10 single point on a slab, with a search for lower electronic states, 2 runs (84 to 95 atoms): 85 to 164 s each on 16 vCPUs (AMD EPYC).", "optB88-vdW single point on a slab, with a search for lower electronic states, 2 runs (84 to 95 atoms): 35 to 41 s each on 16 vCPUs (AMD EPYC).", "RPBE single point on a slab, with a search for lower electronic states, 2 runs (84 to 95 atoms): 26 to 59 s each on 16 vCPUs (AMD EPYC, Intel Xeon).", "rev-vdW-DF2 force constants of an adsorbate by finite differences in the DFT code, 2 runs (95 atoms): 450 to 579 s each on 16 vCPUs (AMD EPYC)."]}